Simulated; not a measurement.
{"formula": "BaLaN4", "space_group": "C2", "property": "optical response and colour of a metal", "method": {"name": "r²SCAN", "program": "dft", "known_error": "In our tests on 21 metals, its reflectance near 633 nm missed the measured one by 4 percentage points in the median, but by 19 to 28 in copper, TiN and AuAl₂, and in an earlier test by 38 in VN."}, "notes": ["The spectrum is that of independent particles, without local fields or spin–orbit coupling. The free electrons' damping isn't calculated, but taken as 0.1 eV. The transitions between bands are smeared by 0.1 eV, and their lifetimes, which would smooth peaks and dips, are left out.", "r²SCAN misplaces the f levels of La, so the transitions from or to them are unreliable.", "The lowest plasmon is taken as the first energy at which ε₁ rises through zero with an ε₂ under 2, or under 5 if that zero is sharp. The strongest peak of energy loss can lie far higher."], "structure": {"cell": {"a": 6.852, "b": 4.218, "c": 6.98, "beta": 103.99}, "sites": [["Ba", "2a", 0, 0, 0], ["La", "2b", 0, 0.4072, 0.5], ["N", "4c", 0.195, 0.8363, 0.6808], ["N", "4c", 0.2059, 0.5607, 0.2255]], "relaxed_in": "r²SCAN", "starting_structure": "a calculated one from the Open Quantum Materials Database"}, "values": {"unscreened_plasma_energy_of_free_electrons_eV": 4.61, "least_unscreened_plasma_energy_over_polarisations_eV": 2.49, "polarisation_of_plasmon_and_onset": "in the direction in which the crystal conducts best", "lowest_plasmon_eV": 2.84, "interband_onset_eV": null, "width_of_clear_window_above_plasmon_eV": 0.0, "reflectance_percent": {"450 nm": 24, "550 nm": 49, "633 nm": 62, "650 nm": 63}, "permittivity_at_633_nm": {"ε1": -2.3, "ε2": 1.1}, "dip_in_reflectance": {"wavelength_nm": 430, "reflectance_percent": 24}, "interband_ε2": {"0.5 eV": 30, "0.75 eV": 16, "1 eV": 5.6, "1.25 eV": 2.9, "1.5 eV": 1.4, "2 eV": 0.77, "3 eV": 7.0, "5 eV": 2.5}, "plasmonic_quality_−ε1/ε2_at_633_nm": 2.2, "colour_CIELAB": {"L*": 76, "a*": 5, "b*": 29, "C*": 29}, "sunlight_absorbed_by_an_opaque_piece_percent": 39, "daylight_through_a_10_nm_film_percent": 73, "width_of_hyperbolic_range_eV": 1.12, "absorption_of_a_small_sphere_in_water_um2_per_um3": {"400 to 700 nm": 40, "700 to 1350 nm": 8.1}, "mean_interband_ε2_from_800_to_2500_nm": 8.9}, "ground_state": {"method": "r²SCAN", "program": "dft", "energy_above_hull_meV_per_atom": 31, "magnetic_order": "none"}, "notes_on_the_results": {"notes": ["A reflectance is a flat surface's at normal incidence, and the colour is that of its mirror reflection in daylight. They and ε are means over polarisations. The film is free-standing, and the sunlight is AM1.5G. The sphere is far smaller than the wavelength, and a value for a range is a mean over photon energy. The dip is the lowest clear local minimum from 390 to 750 nm, and its place is only rough.", "The crystal is so anisotropic that the film is calculated from the whole tensor of ε, and not from its mean. The film's value is the daylight that passes through flat grains which are much wider than the wavelength, averaged over all their orientations, for unpolarised light that falls face on. A single crystal 10 nm thick would pass 56 to 85%, depending on its orientation. A film whose grains are far smaller than its thickness would pass 70%, by Bruggeman's effective medium. We haven't tested either model of the grains against a measured film, and grains of a size between them can give a value outside both.", "The free electrons' plasma energy is 4.61 eV (5.4 nearly perpendicular to the bc plane, 5.4 along b and 2.5 at 4° from c). The plasmon is given for light polarised in the direction in which the crystal conducts best. With the transitions between bands, the lowest plasmon lies at 2.84 eV, where that polarisation's ε₁ rises through zero and ε₂, with the free electrons' part, is 1.5.", "Up to 8 eV, the mean ε₂ of the transitions between bands has a local peak of 8.7 at 3.2 eV. For light polarised in the direction in which the crystal conducts best, the ε₂ of the transitions between bands is already over 1 at 0.3 eV, the lowest energy that is looked at, so no onset is given. But it falls under 1 higher up. Counting only energies below 5 eV, it stays there longest from 1.70 eV, and that stretch ends at 2.69 eV. It is over 1 at the plasmon, so no clear window, in which it would stay under 1, opens there.", "At 633 nm, by axis, ε is −7.6 + 1.1i nearly perpendicular to the bc plane, −4.0 + 1.1i along b and 4.6 + 1.1i at 8° from c. Depending on the polarisation, the reflectance runs from 14 to 92%, a contrast of 78 points.", "Between 0.5 and 5 eV, a small sphere of it in water absorbs with its most prominent peak at 2.35 eV, where its cross-section for each volume is 119 μm² per μm³ and ε is −3.5 + 0.75i for the polarisation that absorbs most. The sphere's plasmon needs ε₁ near −3.5 and a small ε₂.", "From 1.52 eV to 2.64 eV the crystal is hyperbolic: ε₁ is negative for one polarisation and positive for another, and in both larger in size than ε₂. The loss matters least at 2.19 eV, where ε is −4.9 + 0.85i nearly perpendicular to the bc plane and 6.2 + 1.1i at 7° from c. Its lower end is set by the positive ε₁, and just beyond it ε is 1.4 + 1.5i at 9° from c. Its upper end is set by the negative ε₁, and just beyond it ε is −0.88 + 0.97i nearly perpendicular to the bc plane."]}, "run_times": {"this_property": ["r²SCAN single point with independent-particle optics (6 atoms, 605 k-points, 69 bands, k·p interpolation between the k-points): 68 s on 4 vCPUs (AMD EPYC)."]}}